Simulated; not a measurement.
{"material": "amorphous As₂₂Sb₂₁Ge₂₀Te₃₇", "family": "selector and phase-change alloys", "design": {"base": "Te", "second": "As", "second_percent": 22, "third": "Ge", "third_percent": 20, "fourth": "Sb", "fourth_percent": 21}, "nominal_atomic_percent": {"As": 22.0, "Ge": 20.0, "Sb": 21.0, "Te": 37.0}, "method": "One cell of this glass, which learned potentials quenched from the melt and DFT then relaxed. One cell's values scatter about the glass's. The melts were cooled under a load, which was chosen to bring six trial glasses near their measured densities. So fast a quench leaves more disorder than a real glass has, and the composition may really crystallise or unmix. The cells were relaxed in r²SCAN+rVV10 at one k-point, without spin, first by VASP and then more tightly by our DFT code, which moved this cell's atoms by up to 0.75 Å. The density, the neighbours, the spectrum and HSE06's levels are our DFT code's, of the cells as it left them. The moduli, the formation energy and any dielectric constant are VASP's, of the cells as VASP had left them. A cell counts as relaxed if no force is over 0.15 eV/Å. A learned potential proposes how the ions follow a strain or a field, and directions in which it slides are pinned. That can leave one cell's modulus a fifth too high. The moduli are Voigt's averages, an upper bound. Neighbours are counted within 0.4 Å of the sum of their covalent radii but not across four-membered rings, and their means are over the atoms. The mean bond length averages each kind of bond's median. The formation energy is from the elements' crystals and molecules, whose runs had their own cutoff and k-meshes, with no correction. The electrons' responses are plain r²SCAN's. The spectrum is our DFT code's, of independent electrons on a 2×2×2 mesh, with the empty bands raised by HSE06's shift. Tauc's line is fitted where α is 100,000 to 400,000 per cm. The index is at 1550 nm, from that spectrum alone. The index leaves out the defects' absorption, below the Tauc gap or under 0.25 eV in r²SCAN. A nearly gapless cell's index can be a fifth from the others'. In plain r²SCAN this cell's gap is 0.30 eV at Γ, but 0.15 eV on the spectrum's mesh, so a gap at Γ overstates its band gap.", "check_against_measurements": {"summary": "Against measurements on chalcogenide films and glasses, this method's mean error, and its root-mean-square error in a change, were: density 3% low and 4% (32 cases, and 1 with no value); Young's modulus 14% low and 20% (32 cases); index 7% high and 11% (18 cases); dielectric constant κ 4% high and 24% (8 cases, and 2 with no value); Tauc gap 22% low and 29% (27 cases). Over amorphous materials of all sorts, they were 1% high and 2% for 50 bond lengths, and 1% high and 13% for 53 coordination numbers. Between like materials the Tauc gap did no better than predicting no change. There were too few cases to judge dielectric constant κ. No formation energy or thermal conductivity was compared. The check didn't have our DFT code's relaxation, spectra and levels, so the errors with those are untested.", "properties": {"density": {"bar": "met", "least_change_taken_as_resolved": "10%"}, "Young's modulus": {"bar": "missed, with an error in a change of 20%, against a bar of 13% and 44% for predicting no change", "least_change_taken_as_resolved": "22%"}, "refractive index": {"bar": "missed, with an error in a change of 11%, against a bar of 3.5% and 22% for predicting no change", "least_change_taken_as_resolved": "13%"}, "mean bond length": {"bar": "missed, with an error in a change of 2.7% among films, against a bar of 2% and 22% for predicting no change", "least_change_taken_as_resolved": "4%"}, "mean coordination number": {"bar": "missed, with an error in a change of 13% (15% among films), against a bar of 10% and 69% for predicting no change", "least_change_taken_as_resolved": "17%"}}, "failed": {"Tauc gap, between like materials": "an error in a change of 29%, against a bar of 9% and 24% for predicting no change"}}, "atoms_in_the_cell": {"As": 23, "Ge": 20, "Sb": 21, "Te": 38}, "density_g_per_cm3": 5.573, "youngs_modulus_gpa": null, "mean_coordination": 2.961, "mean_bond_length_angstrom": 2.698, "formation_energy_ev_per_atom": 0.079, "refractive_index": 4.896, "tauc_gap_ev": 0.523, "bulk_modulus_gpa": null, "shear_modulus_gpa": null, "hse06_gap_between_levels_at_gamma_ev": 0.463, "failures": ["It gave no response to a field. As VASP had left it, its gap in r²SCAN is under 0.25 eV, which is too narrow for a finite field."], "structure_from_the_learned_potential": {"cubic_cell_side_angstrom": 14.485, "positions_angstrom": {"As": [[11.399, 7.153, 4.454], [13.963, 1.781, 3.372], [9.166, 9.386, 6.833], [8.701, 3.437, 8.124], [8.309, 4.065, 4.43], [9.372, 14.299, 8.835], [6.262, 8.889, 0.796], [0.63, 4.672, 7.878], [0.171, 10.201, 9.124], [8.238, 3.492, 10.575], [11.145, 3.138, 7.814], [12.524, 13.094, 0.879], [0.48, 5.932, 4.088], [5.21, 12.965, 4.286], [8.137, 7.273, 6.067], [0.221, 7.767, 8.737], [2.954, 1.219, 9.07], [1.42, 0.351, 0.329], [5.572, 4.961, 14.463], [12.184, 4.593, 9.446], [11.261, 6.636, 8.401], [5.35, 7.263, 13.655], [3.243, 3.269, 2.789]], "Ge": [[8.939, 5.882, 7.966], [10.368, 13.114, 12.86], [1.613, 7.458, 10.676], [6.098, 13.426, 2.037], [1.995, 4.945, 12.842], [11.456, 8.531, 6.535], [1.92, 7.911, 6.977], [0.828, 3.806, 2.988], [5.752, 4.087, 4.685], [13.212, 10.295, 7.154], [2.397, 2.583, 0.58], [9.752, 8.464, 0.485], [4.096, 5.41, 1.879], [7.944, 4.917, 0.433], [8.176, 1.828, 3.37], [8.842, 5.585, 2.578], [8.933, 1.132, 10.87], [2.148, 3.597, 9.495], [3.973, 9.998, 1.489], [6.047, 7.105, 7.451]], "Sb": [[1.993, 0.63, 12.131], [5.565, 13.034, 10.298], [8.651, 9.62, 9.547], [12.983, 10.537, 11.199], [8.2, 8.277, 2.688], [13.39, 1.219, 0.74], [8.303, 0.494, 5.669], [0.061, 9.329, 13.369], [13.186, 8.579, 3.039], [12.911, 5.28, 5.597], [11.885, 0.789, 8.932], [10.53, 4.305, 11.793], [2.714, 1.674, 6.39], [13.201, 12.628, 3.42], [2.401, 5.481, 5.915], [0.252, 12.185, 14.218], [11.678, 3.115, 4.028], [3.809, 11.674, 6.806], [2.521, 13.796, 3.046], [6.993, 10.983, 13.645], [7.802, 12.264, 4.903]], "Te": [[14.428, 2.368, 6.901], [10.956, 8.109, 10.545], [11.294, 10.547, 3.623], [3.533, 5.699, 10.466], [0.374, 2.875, 11.348], [1.594, 13.639, 5.775], [5.571, 1.328, 5.571], [12.265, 7.82, 0.404], [8.665, 6.756, 13.22], [11.449, 1.517, 11.759], [7.775, 14.047, 12.641], [0.227, 4.254, 0.454], [8.38, 12.215, 2.016], [5.004, 10.304, 3.961], [5.867, 10.071, 11.276], [0.816, 9.803, 5.512], [4.427, 12.475, 0.25], [11.127, 14.321, 4.466], [11.347, 4.969, 1.901], [12.171, 12.61, 6.934], [4.02, 2.538, 13.019], [7.32, 6.979, 9.793], [2.834, 7.062, 0.235], [10.409, 12.289, 10.173], [1.405, 11.323, 2.412], [5.081, 6.848, 3.76], [4.114, 8.907, 8.049], [6.247, 1.51, 1.614], [9.8, 10.327, 13.083], [5.438, 1.485, 9.649], [14.185, 6.458, 12.086], [2.545, 9.567, 11.889], [13.928, 13.236, 11.586], [10.261, 1.068, 1.981], [2.872, 12.589, 9.325], [5.491, 4.559, 7.34], [8.883, 2.76, 13.935], [6.588, 11.924, 7.827]]}}, "structure_relaxed_by_dft": {"cubic_cell_side_angstrom": 14.664, "positions_angstrom": {"As": [[11.489, 7.323, 4.776], [14.231, 1.952, 3.486], [9.324, 9.442, 7.054], [8.89, 3.444, 8.17], [8.312, 3.976, 4.476], [9.703, 14.431, 8.749], [6.052, 8.957, 0.793], [0.769, 4.768, 8.001], [0.211, 10.351, 9.27], [8.517, 3.401, 10.607], [11.298, 3.124, 7.777], [12.783, 13.363, 0.662], [0.583, 6.176, 4.197], [5.147, 13.091, 4.135], [8.273, 7.332, 6.276], [0.339, 7.922, 8.943], [3.035, 1.306, 9.136], [1.562, 0.527, 0.395], [5.559, 5.037, 14.655], [12.416, 4.555, 9.436], [11.362, 6.675, 8.636], [5.256, 7.325, 13.792], [3.259, 3.415, 2.846]], "Ge": [[9.043, 5.93, 8.191], [10.573, 13.02, 12.728], [1.627, 7.584, 10.964], [6.033, 13.652, 1.912], [1.897, 5.022, 13.027], [11.63, 8.573, 6.899], [2.032, 8.09, 7.148], [0.881, 4.038, 3.051], [5.784, 3.814, 4.889], [13.395, 10.399, 7.319], [2.445, 2.782, 0.602], [9.741, 8.557, 0.713], [4.179, 5.511, 1.93], [7.937, 4.952, 0.429], [8.193, 1.82, 3.32], [8.769, 5.531, 2.644], [9.212, 1.018, 10.813], [2.278, 3.703, 9.665], [3.716, 10.365, 1.305], [6.156, 7.166, 7.615]], "Sb": [[2.148, 0.692, 12.363], [5.517, 13.076, 10.657], [8.803, 9.714, 9.744], [13.179, 10.786, 11.311], [7.705, 8.166, 2.834], [13.692, 1.268, 0.827], [8.616, 0.333, 5.491], [14.462, 9.67, 13.683], [13.158, 8.657, 3.21], [13.173, 5.471, 5.674], [12.162, 0.791, 8.891], [10.876, 4.232, 11.691], [3.004, 1.704, 6.421], [13.023, 12.638, 3.223], [2.473, 5.648, 6.062], [0.419, 12.449, 14.354], [11.998, 3.292, 4.189], [4.135, 12.1, 7.072], [2.465, 14.123, 3.24], [7.052, 10.877, 13.849], [7.888, 12.367, 4.663]], "Te": [[0.204, 2.475, 6.918], [11.095, 8.19, 10.731], [11.085, 10.56, 3.001], [3.61, 5.845, 10.731], [0.476, 2.858, 11.478], [1.746, 13.837, 5.994], [6.053, 1.385, 6.375], [12.197, 7.299, 0.821], [8.824, 6.793, 13.499], [11.725, 1.445, 11.755], [8.028, 14.084, 12.515], [0.16, 4.472, 0.567], [8.437, 12.614, 1.911], [4.873, 10.529, 3.768], [5.796, 10.02, 11.532], [0.783, 9.888, 5.658], [4.502, 12.677, 0.028], [11.349, 0.092, 4.064], [11.259, 4.642, 1.712], [12.358, 12.611, 6.612], [4.089, 2.621, 13.168], [7.41, 7.052, 9.987], [2.808, 7.113, 0.277], [10.697, 12.309, 10.033], [1.441, 11.624, 2.466], [5.288, 6.833, 3.9], [4.34, 9.116, 7.969], [5.997, 1.586, 1.93], [10.073, 10.287, 13.271], [5.435, 1.421, 10.126], [14.315, 6.47, 12.18], [2.354, 9.693, 12.437], [14.206, 13.397, 11.597], [10.136, 1.5, 1.517], [2.874, 12.756, 9.447], [5.561, 4.627, 7.488], [8.596, 2.708, 14.001], [6.834, 12.34, 8.243]]}}, "structure_as_vasp_had_left_it": {"cubic_cell_side_angstrom": 14.694, "positions_angstrom": {"As": [[11.501, 7.313, 4.663], [14.146, 1.991, 3.47], [9.323, 9.446, 7.038], [8.919, 3.446, 8.229], [8.352, 4.028, 4.481], [9.747, 14.437, 8.837], [6.195, 8.889, 0.805], [0.664, 4.791, 7.989], [0.154, 10.319, 9.378], [8.519, 3.453, 10.666], [11.33, 3.134, 7.843], [12.762, 13.274, 0.846], [0.496, 6.188, 4.204], [5.335, 13.106, 4.134], [8.326, 7.333, 6.222], [0.293, 7.89, 8.987], [2.949, 1.307, 9.064], [1.432, 0.442, 0.446], [5.643, 4.988, 14.667], [12.418, 4.573, 9.5], [11.396, 6.684, 8.595], [5.354, 7.287, 13.811], [3.212, 3.417, 2.872]], "Ge": [[9.065, 5.934, 8.162], [10.41, 13.186, 12.902], [1.681, 7.581, 10.943], [6.195, 13.662, 1.897], [1.906, 5.01, 13.023], [11.632, 8.611, 6.797], [1.949, 8.115, 7.165], [0.811, 4.067, 3.029], [5.806, 3.926, 4.784], [13.369, 10.406, 7.421], [2.362, 2.703, 0.678], [9.831, 8.579, 0.637], [4.224, 5.481, 1.906], [8.037, 4.927, 0.403], [8.274, 1.847, 3.342], [8.84, 5.512, 2.606], [9.173, 1.057, 10.848], [2.188, 3.692, 9.631], [3.857, 10.309, 1.35], [6.151, 7.183, 7.51]], "Sb": [[2.111, 0.665, 12.406], [5.392, 13.197, 10.57], [8.818, 9.678, 9.767], [13.203, 10.699, 11.484], [7.981, 8.124, 2.813], [13.575, 1.222, 0.851], [8.566, 0.426, 5.585], [0.083, 9.572, 13.718], [13.197, 8.764, 3.155], [13.118, 5.456, 5.684], [12.188, 0.81, 8.994], [10.874, 4.241, 11.808], [2.924, 1.792, 6.369], [13.102, 12.671, 3.433], [2.406, 5.673, 6.054], [0.379, 12.4, 14.533], [11.895, 3.317, 4.136], [4.054, 11.948, 7.032], [2.715, 14.012, 2.99], [7.078, 10.864, 13.866], [7.988, 12.435, 4.665]], "Te": [[0.125, 2.493, 6.883], [11.144, 8.176, 10.699], [11.124, 10.66, 3.343], [3.602, 5.764, 10.706], [0.421, 2.821, 11.476], [1.735, 13.988, 5.7], [5.966, 1.456, 6.293], [12.446, 7.963, 0.528], [8.9, 6.789, 13.492], [11.678, 1.428, 11.852], [7.848, 14.184, 12.481], [0.157, 4.377, 0.486], [8.522, 12.494, 1.874], [5.042, 10.521, 3.794], [5.955, 10.048, 11.469], [0.758, 9.99, 5.754], [4.508, 12.729, 0.131], [11.315, 14.683, 4.211], [11.382, 5.097, 1.978], [12.454, 12.716, 6.869], [3.975, 2.632, 13.292], [7.392, 7.07, 9.921], [2.879, 7.077, 0.224], [10.717, 12.382, 10.25], [1.521, 11.538, 2.537], [5.309, 6.894, 3.821], [4.239, 9.111, 8.095], [6.094, 1.565, 1.895], [9.972, 10.385, 13.293], [5.352, 1.436, 10.063], [14.38, 6.56, 12.248], [2.561, 9.713, 12.192], [14.174, 13.349, 11.859], [10.24, 1.295, 1.673], [2.74, 12.847, 9.309], [5.59, 4.613, 7.408], [8.829, 2.702, 14.091], [6.704, 12.397, 8.155]]}}, "notes_on_the_results": {"why_null": "Values of youngs_modulus_gpa, bulk_modulus_gpa and shear_modulus_gpa that aren't known to be sound are left out."}, "run_times": ["melt and quench on a learned NEP in LAMMPS, and an anneal on PET-MAD-S 1.6, 6 runs (98 to 102 atoms): 815 to 1,199 s each on 4 vCPUs (AMD EPYC).", "r²SCAN+rVV10 relaxation in our DFT code, 6 runs (98 to 102 atoms): 92 to 205 s each on 8 vCPUs (AMD EPYC, Intel Xeon).", "r²SCAN optical spectrum and HSE06 levels in our DFT code, 6 runs (98 to 102 atoms): 154 to 286 s each on 16 vCPUs (AMD EPYC, Intel Xeon)."]}